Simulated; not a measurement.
{"formula": "La2Co2PdP4", "space_group": "P-4m2", "property": "plasma frequency and Fermi velocity", "method": {"name": "r²SCAN", "program": "The DFT code and BoltzTraP2 26.3.1", "known_error": "In our tests on 28 metals, its plasma frequencies missed the measured ones by 13% in the median and were mostly too high, most of all in the magnets Fe and FeSn, at 1.7 and 2.6 times the measured."}, "notes": ["BoltzTraP2 interpolated the bands from 459 irreducible k-points. The sums over the Fermi surface are at 300 K, without spin–orbit coupling. The plasma frequency is Drude's, unscreened. All electrons are taken to have one mean free path λ, which isn't calculated. Correlations that make electrons heavier are left out.", "These are the figures of the magnetic order that is given, and can change much with that order.", "The remaining notes are on the crystal's structure and ground state.", "r²SCAN puts the magnetic metals Cr, Fe and Co too low in energy beside many of their compounds, so one that has been made can seem unstable, most of all where that element is among its competing phases.", "r²SCAN can give a metal moments that are too large, or that the real one lacks, and can choose the wrong order."], "caution": "The crystal's structure or ground state is in some doubt; see the notes after the results.", "values": {"plasma_frequency_eV": 2.57, "rms_fermi_velocity_1e5_m_per_s": 3.62, "resistivity_times_mean_free_path_1e-16_ohm_m2": 28.4, "lowest_plasma_frequency_eV": 1.17, "highest_plasma_frequency_eV": 3.04, "resistivity_times_mean_free_path_along_best_axis_1e-16_ohm_m2": 20.8, "resistivity_times_mean_free_path_along_worst_axis_1e-16_ohm_m2": 105}, "structure": {"cell": {"a": 4.029, "c": 9.662}, "sites": [["La", "2g", 0, 0.5, 0.2552], ["Co", "1a", 0, 0, 0], ["Co", "1b", 0.5, 0.5, 0], ["Pd", "1c", 0.5, 0.5, 0.5], ["P", "2g", 0, 0.5, 0.6436], ["P", "2g", 0, 0.5, 0.8883]], "relaxed_in": "r²SCAN", "starting_structure": "a calculated one, made by putting other elements into a structure from the Materials Project or the Crystallography Open Database and relaxing it with the learned potential PET-OMat"}, "ground_state": {"method": "r²SCAN", "program": "dft", "energy_above_hull_meV_per_atom": 62, "magnetic_order": "antiferromagnetic", "kind_of_order_is_decided_in_this_method": false}, "notes_on_the_results": {"notes": ["The plasma frequency is 3.04 eV in the ab plane and 1.17 along c, with a root mean square of 2.57. On their own k-mesh, these sums have 0.34 states per eV and atom at the Fermi level.", "The resistivity times λ is 20.8 × 10⁻¹⁶ Ω m² in the ab plane and 105 along c, with a harmonic mean of 28.4.", "The remaining notes are on the crystal's structure and ground state.", "The magnetic order is undecided, since the lowest states are too close to rank with confidence."]}, "run_times": {"this_property": ["r²SCAN single point with band energies, 7 runs (18 atoms, 288 k-points, spin-polarised): from 40 s (bands at 40 k-points) to 3.1 min (bands at 459 k-points) on 16 vCPUs (AMD EPYC), summing to 14 min.", "BoltzTraP2, band interpolation and Boltzmann transport, 4 runs (18 atoms, 14 bands): from 3 s (84 irreducible k-points) to 6 s (459 irreducible k-points) on 4 vCPUs, summing to 17 s.", "Together these used 3.7 vCPU-hours."]}}